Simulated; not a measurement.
{"kind": "a ferroelectric domain wall in a random alloy", "material": "Al₀.₂₅₀Ga₀.₇₅₀N", "phase": "wurtzite (P6₃mc), whose non-polar parent has flat hexagonal layers. That phase is assumed, and needn't be the stable one, nor switch in practice", "condition": "on its own relaxed lattice", "wall": "180° wall on (21-30), an IDB* with a kink every 2½ cells, whose step moves those kinks", "method": "Plane-wave PAW DFT at 0 K, with no applied field and no zero-point energy, in the DFT code, whose builds are named with the runs below. The main method is r²SCAN+rVV10, on whose forces the structures were relaxed. The periodic cell has 216 sites and two walls, and is 28 Å long. It holds one random arrangement (number 1), with the guests spread evenly over the planes, and its lattice is the single domain's, relaxed in the host's shape. The wall's energy is the mean of four walls, from two cells in which the domains have changed places, so that the alloy's local preference for either domain cancels. One wall was then put at four places, 1.0 Å apart, which climbing elastic bands join. The learned potential PET-MAD proposed starts and steps. It relaxed 6 shaken copies of each single domain, 11 of each place of the wall and several starting paths for each band, and DFT tried the lowest. A copy of a single domain in which a row had reversed wasn't counted, though in a rich alloy one can be lower. The values in r²SCAN, PBEsol, LDA and HSE06 are single points on the main method's structures, stretched as each one's lattice of the pure host is, which tend to agree better than separate relaxations would. In a rich alloy the pure host's stretch leaves the other methods under stress. The DFT code's energies are on a shifted 2×2×1 k-mesh, at a cutoff of 540 eV (510 in HSE06). Its search for lower electronic states was on for each of those points, which were closed shells, without spin. Each step reverses only two columns, so its barrier goes by the few cations in those, and no mean is given.", "numerical_checks": "One arrangement in a small cell is only a sample. Along one series of AlScN the wall's energy strayed from a smooth trend by up to about 20%. Barriers hold only for the cell that is named, since in AlN eight lone defects' effects on one changed by 100% of their mean size, on average, in a cell of twice the area.", "series": ["The 180° wall on (21-30), an IDB* with a kink every 2½ cells, whose step moves those kinks, in AlN alloyed with Ga, in arrangement 1, changing the share of its Al that is replaced", "The 180° wall on (21-30), an IDB* with a kink every 2½ cells, whose step moves those kinks, in AlN with about 75% of its Al replaced, in arrangement 1, changing the guests"], "lab_check": "No measured barrier or binding energy was found, nor any directly measured wall energy, so those are unchecked. The main method met five of six marks on walls' structure and gap, which were set beforehand. At GaN's (10-10) wall one domain's Ga layers lie 7.5 pm along c from the other's N layers, against a measured 8 ± 1 (7% less), and the wall expands by 4.7 pm, against 0 ± 4, which is the miss (1.7% of the planes' spacing; Labat et al., doi:10.1021/acsnano.5b03857). That plane is lower than (11-20), as is seen. The gap there is unchanged within 0.4%, where luminescence suggests a fall of 0.55% (arXiv:1607.04036). That met its mark only barely, so small changes of a gap shouldn't be trusted. In GaN with 31% Sc, the steps between facing columns are 2% larger for the metals, and 15% smaller for N, than those imaged in a film that its authors modelled at that share (arXiv:2312.08645).", "wall_energy_mJ_per_m2": {"r²SCAN+rVV10": 374, "r²SCAN": 355, "PBEsol": 352, "LDA": 376, "HSE06": 349}, "agreement": "The methods agree on the sign of the wall's energy, and span 7% of the largest value.", "frame": "The wall lies in the xy plane, with the domain A above it and B below, and a step moves it upwards, so that B grows. From the non-polar parent, A's cations are shifted against its anions towards +x, and B's towards −x, and at a 90° wall both towards +z as well. A row is a line of atoms along x.", "steps": [{"band": 1, "cations_in_the_rows_that_reverse": {"Al": 1, "Ga": 3}, "barrier_upwards_and_downwards_eV": {"r²SCAN+rVV10": [1.148, 1.146], "r²SCAN": [1.149, 1.149], "PBEsol": [1.07, 1.069], "LDA": [1.106, 1.11], "HSE06": [1.146, 1.149]}}, {"band": 2, "cations_in_the_rows_that_reverse": {"Ga": 3, "Al": 1}, "barrier_upwards_and_downwards_eV": {"r²SCAN+rVV10": [1.148, 1.156], "r²SCAN": [1.15, 1.157], "PBEsol": [1.07, 1.077], "LDA": [1.111, 1.113], "HSE06": [1.15, 1.153]}}, {"band": 3, "cations_in_the_rows_that_reverse": {"Al": 1, "Ga": 3}, "barrier_upwards_and_downwards_eV": {"r²SCAN+rVV10": [1.221, 1.22], "r²SCAN": [1.223, 1.222], "PBEsol": [1.136, 1.134], "LDA": [1.178, 1.175], "HSE06": [1.219, 1.221]}}], "in_r²SCAN+rVV10": {"lattice_Å": {"a": 3.157, "c": 5.13}, "shift_between_the_domains_as_a_share_of_the_pure_host's": 1.068, "wall's_area_in_the_cell_Å2": 85.7, "pure_host's_wall_energy_mJ_per_m2": 292, "bonds_and_charges": {"about": "An ion's neighbours are the counter-ions within 1.27 times the mean of its three shortest bonds.", "in_a_single_domain": {"Al": {"ions_by_number_of_neighbours": {"4": 27}, "shortest_mean_longest_bond_Å": [1.883, 1.892, 1.908], "least_and_most_Bader_charge": [2.5, 2.5]}, "N": {"least_and_most_Bader_charge": [-2.28, -1.67]}, "Ga": {"ions_by_number_of_neighbours": {"4": 81}, "shortest_mean_longest_bond_Å": [1.931, 1.943, 1.965], "least_and_most_Bader_charge": [1.66, 1.67]}}, "within_2.9_Å_of_the_walls": {"Al": {"ions_by_number_of_neighbours": {"4": 12}, "shortest_mean_longest_bond_Å": [1.852, 1.887, 1.914], "least_and_most_Bader_charge": [2.5, 2.5]}, "N": {"least_and_most_Bader_charge": [-2.1, -1.67]}, "Ga": {"ions_by_number_of_neighbours": {"4": 36}, "shortest_mean_longest_bond_Å": [1.895, 1.937, 1.993], "least_and_most_Bader_charge": [1.66, 1.68]}}}}, "gap_on_the_k-mesh,_which_misses_Γ,_in_a_single_domain_and_with_the_walls_eV": {"r²SCAN+rVV10": [3.83, 3.84], "HSE06": [4.7, 4.71]}, "structure_in_r²SCAN+rVV10": {"about": "The atoms within 2.9 Å of the plane where the domains were joined, in Å.", "cell": [[10.26, 0.0, 0.0], [0.0, 8.353, 0.0], [-0.006, 2.984, 28.004]], "atoms": ["Ga -0.461 2.398 -2.763", "N 2.743 2.435 -2.777", "Ga 4.689 2.397 -2.799", "N 7.847 2.349 -2.800", "Al 2.113 4.176 -2.424", "N 0.216 4.185 -2.379", "Ga 7.243 4.162 -2.430", "N 5.306 4.206 -2.473", "Ga -0.459 7.754 -1.718", "N 2.752 7.758 -1.743", "Ga 4.688 7.765 -1.755", "N 7.863 7.801 -1.751", "Ga 2.136 1.192 -1.445", "N 0.164 1.184 -1.421", "Al 7.265 1.193 -1.438", "N 5.354 1.191 -1.458", "Al -0.440 4.799 -0.720", "N 2.720 4.768 -0.755", "Ga 4.699 4.804 -0.748", "N 7.907 4.762 -0.726", "Ga 2.123 6.540 -0.391", "N 0.132 6.530 -0.344", "Ga 7.283 6.540 -0.413", "N 5.310 6.564 -0.399", "Ga 0.243 1.812 0.409", "N 2.216 1.792 0.394", "Ga 5.405 1.815 0.383", "N 7.397 1.822 0.342", "Ga 2.827 3.549 0.755", "N -0.378 3.586 0.727", "Al 7.969 3.553 0.726", "N 4.805 3.583 0.762", "Al 0.265 7.163 1.429", "N 2.177 7.165 1.449", "Ga 5.393 7.165 1.440", "N 7.361 7.170 1.416", "Ga 2.839 0.590 1.748", "N -0.336 0.553 1.744", "Ga 7.985 0.598 1.726", "N 4.778 0.602 1.741", "Ga 0.285 4.184 2.432", "N 2.226 4.149 2.485", "Al 5.414 4.171 2.431", "N 7.309 4.162 2.386", "Ga 2.850 5.959 2.784", "N -0.338 5.987 2.752", "Ga 7.979 5.957 2.764", "N 4.795 5.918 2.772"]}, "run_times": ["r²SCAN+rVV10 relaxation of the unit cell, with starts or steps proposed by the learned potential PET-MAD, and its Berry phases (4 atoms): 26 s on 8 vCPUs (AMD EPYC).", "r²SCAN+rVV10 relaxations and elastic bands of a clean wall in the DFT code, with starts or steps proposed by the learned potential PET-MAD (108 atoms): 710 s on 8 vCPUs (AMD EPYC).", "r²SCAN+rVV10 single points, with a search for lower electronic states (108 atoms): 142 s on 8 vCPUs (AMD EPYC).", "r²SCAN+rVV10 relaxations of the alloy's two single domains, in the DFT code, with starts or steps proposed by the learned potential PET-MAD (216 atoms): 288 s on 8 vCPUs (AMD EPYC).", "r²SCAN+rVV10 relaxations of the alloy with the wall at one place, in the DFT code, with starts or steps proposed by the learned potential PET-MAD, 5 runs (216 atoms): 300 to 394 s each on 8 vCPUs (AMD EPYC).", "r²SCAN+rVV10 elastic bands of one step of the wall, in the DFT code, with starts or steps proposed by the learned potential PET-MAD, 3 runs (216 atoms): 1,272 to 1,841 s each on 8 vCPUs (AMD EPYC).", "r²SCAN+rVV10 single points, with a search for lower electronic states (216 atoms): 509 s on 16 vCPUs (AMD EPYC).", "r²SCAN relaxation of the unit cell, with starts or steps proposed by the learned potential PET-MAD, and its Berry phases (4 atoms): 22 s on 8 vCPUs (AMD EPYC).", "r²SCAN single points, with a search for lower electronic states (216 atoms): 375 s on 16 vCPUs (AMD EPYC).", "PBEsol relaxation of the unit cell, with starts or steps proposed by the learned potential PET-MAD, and its Berry phases (4 atoms): 20 s on 8 vCPUs (AMD EPYC).", "PBEsol single points, with a search for lower electronic states (216 atoms): 320 s on 16 vCPUs (AMD EPYC).", "LDA relaxation of the unit cell, with starts or steps proposed by the learned potential PET-MAD, and its Berry phases (4 atoms): 17 s on 8 vCPUs (AMD EPYC).", "LDA single points, with a search for lower electronic states (216 atoms): 322 s on 16 vCPUs (AMD EPYC).", "HSE06 relaxation of the unit cell, with starts or steps proposed by the learned potential PET-MAD (4 atoms): 19 s on 8 vCPUs (AMD EPYC).", "HSE06 single points, with a search for lower electronic states (216 atoms): 215 s on one H200."]}